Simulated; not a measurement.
{"formula": "Ga2S3", "space_group": "C2/m", "property": "band gap", "method": {"name": "HSE06, without phonons or spin–orbit coupling, but for the values that name the coupling", "program": "dft", "known_error": "In our tests on 150 semiconductors to which it gave 1 to 4 eV, HSE06 missed the measured gap by 0.3 eV on average, and was up to about 1 eV too narrow in ionic ones."}, "notes": ["Coordinates of k are in the reciprocal axes of the conventional cell."], "caution": "The crystal's structure or ground state is in some doubt; see the notes after the results.", "structure": {"cell": {"a": 13.397, "b": 3.691, "c": 9.17, "beta": 97.53}, "sites": [["Ga", "4i", 0.1108, 0, 0.3292], ["Ga", "4i", 0.3609, 0, 0.2702], ["S", "4i", 0.0508, 0, 0.7975], ["S", "4i", 0.2067, 0, 0.1516], ["S", "4i", 0.3648, 0, 0.5232]], "relaxed_in": "r²SCAN+rVV10", "starting_structure": "a calculated one from the Alexandria database"}, "values": {"band_gap_eV": 2.33, "gap_type": "indirect", "valence_top_at": "zone-boundary point k = (1, 0, −0.5)", "conduction_bottom_at": "Γ", "least_direct_gap_eV": 2.5, "least_direct_gap_at": "Γ", "band_gap_with_spin_orbit_eV": 2.33}, "measured": ["Measured on Ga2S3 (Cc): band gap 3.2 eV.", "Measured on Ga2S3 (Cc): band gap 3.4 eV.", "Measured on Ga2S3 (α, monoclinic, Cc): optical gap 3.44 eV.", "Measured on Ga2S3 (α): optical gap 3.42 eV (77 K)."], "ground_state": {"method": "r²SCAN+rVV10", "program": "dft", "energy_above_hull_meV_per_atom": 53, "band_gap_eV": 1.64, "magnetic_order": "none"}, "notes_on_the_results": {"notes": ["Spin–orbit coupling doesn't change the gap in r²SCAN on this structure, and so is taken not to change HSE06's.", "The remaining notes are on the crystal's structure and ground state.", "The crystal lies 53 meV per atom above another structure of this formula, a measured one (COD 8101056) in space group Cc."]}, "run_times": {"this_property": ["HSE06 single point with band energies (10 atoms, 48 k-points, bands at 2 k-points): 15 s on 16 vCPUs (AMD EPYC).", "r²SCAN single point, 2 runs (10 atoms): 7 s (48 k-points) and 13 s (180 k-points) on 4 vCPUs (AMD EPYC).", "r²SCAN single point with band energies, 3 runs (10 atoms, 48 k-points): from 8 s (bands at 21 k-points) to 13 s (bands at 89 k-points) on 4 vCPUs (AMD EPYC), summing to 33 s.", "r²SCAN+SOC single point with band energies (10 atoms, 48 k-points, with a search for the band edges over many further k-points): 9 s on 16 vCPUs (AMD EPYC).", "Together these used 9.9 vCPU-minutes.", "Of these, the runs added for a study of the band edges with spin–orbit coupling (methods run: r²SCAN, r²SCAN+SOC) used 5.9 vCPU-minutes.", "A calculation may also rest on runs that weren't added for it."]}}